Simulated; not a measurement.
{"formula": "CuAl2", "space_group": "I4/mcm", "property": "relaxed structure and ground state", "method": {"name": "vdW-DF-cx", "program": "VASP 6.6.1", "in_general": "The crystal is relaxed with density functional theory in VASP, a plane-wave PAW code, using vdW-DF-cx, a nonlocal van der Waals functional, with spin. DFT starts from a learned potential's guess (PET-MAD or PET-OMat) where that lies near the starting structure, and from the starting structure too where the guess goes far. A few collinear magnetic orders are tried wherever a moment survives, and the relaxation keeps the starting symmetry unless such an order lowers it. All this is at 0 K, for perfectly ordered crystals, without zero-point energy, spin–orbit coupling or a Hubbard U. VASP gives the energies, forces and stresses, and our own optimiser moves the atoms and the cell, with the stress corrected for the finite cutoff."}, "values": {"volume_Å3_per_atom": 14.62, "density_g_per_cm3": 4.45, "formation_energy_eV_per_atom": -0.164, "band_gap_eV": 0.0, "magnetic_order": "none"}, "structure": {"cell": {"a": 6.046, "c": 4.801}, "sites": [["Cu", "4a", 0, 0, 0.25], ["Al", "8h", 0.1579, 0.6579, 0]], "relaxed_in": "vdW-DF-cx", "starting_structure": "a measured one from the Crystallography Open Database", "before_relaxation": {"space_group": "I4/mcm", "cell": {"a": 6.067, "c": 4.877}, "sites": [["Cu", "4a", 0, 0, 0.25], ["Al", "8h", 0.1581, 0.6581, 0]]}}, "measured": ["Measured at an unlisted temperature: a = 6.067 Å and c = 4.877 Å (Meetsma et al., Journal of Solid State Chemistry, 1989; COD 9012196). The relaxed volume is 2.2% smaller. In the measured cell, the relaxed fractional coordinates put every atom within 0.01 Å of its measured place."], "notes_on_the_results": {"notes": ["Relaxed CuAl₂: space group I4/mcm, 6 atoms in the primitive cell, 14.62 Å³ per atom, 4.45 g/cm³", "Neighbours: Cu has 2 Cu at 2.40 Å and 8 Al at 2.57 Å. Al has 4 Cu at 2.57 Å and 7 Al (1 at 2.70, 2 at 2.87 and 4 at 3.07 Å).", "Formation energy: −0.164 eV per atom, from fcc Cu (space group Fm-3m) and fcc Al (space group Fm-3m).", "Magnetism: no moments. No lower state came from starting with parallel spins.", "Band gap (vdW-DF-cx): none, so it is a metal. The density of states at the Fermi level, averaged over about 0.1 eV, is 0.33 per eV per atom."]}, "run_times": {"this_calculation": ["VASP, vdW-DF-cx single point, 4 runs (6 atoms): from 17 s (45 k-points, spin-polarised, light settings) to 45 s (256 k-points, spin-polarised, light settings) on 16 vCPUs, summing to 1.8 min.", "The learned potential PET-OMat, finite-difference Hessian to precondition DFT's relaxation, 2 runs (6 atoms): 14 to 16 s each on 4 vCPUs (AMD EPYC).", "VASP, vdW-DF-cx relaxation, 2 runs (6 atoms): 1.9 min (6×6×6 k-mesh, 5 steps) and 2.2 min (8×8×8 k-mesh, 6 steps) on 16 vCPUs (AMD EPYC).", "VASP, vdW-DF-cx single point with band energies (6 atoms, 8×8×8 k-mesh, bands at 146 k-points): 53 s on 16 vCPUs (AMD EPYC).", "Together these used 1.8 vCPU-hours."]}}